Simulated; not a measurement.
{"step": "Al–O + H₂ → Al–H + H–O", "site": "one of the stack's own Al–O bonds", "place": "0.1 Å into the amorphous In₃GaZn₂O₈ from interface 1, amorphous In₃GaZn₂O₈ under amorphous Al₂O₃", "stack": "amorphous Al₂O₃ on amorphous In₃GaZn₂O₈", "series": ["the step X–Y + H₂ → X–H + H–Y (X and Y are the bond's own atoms), at the bonds of one interface in a stack of amorphous Al₂O₃ on amorphous In₃GaZn₂O₈, at interface 1, amorphous In₃GaZn₂O₈ under amorphous Al₂O₃"], "model": "The clean cell has 270 atoms and is 11.0 × 11.0 Å in the plane. It repeats 15 Å of amorphous In₃GaZn₂O₈ and 12 Å of amorphous Al₂O₃, with no vacuum. The periodic stack has 15 Å of amorphous In₃GaZn₂O₈ and 12 Å of amorphous Al₂O₃, with two abrupt interfaces and no hydrogen. Both glasses were melted and quenched together, with walls to keep their cations from mixing, on the learned potential NEP89, and then annealed on the learned potential PET-MAD, while a restraint kept the layers from polarising along the normal. This one was chosen from 8 that r²SCAN relaxed, by their energies, gaps, built-in fields and odd coordinations. It was quenched as InGaZnO₄, and In then replaced half of the Ga, evenly in depth and on the sites with more neighbours. r²SCAN aged it by keeping whichever of 882 local disturbances lowered it, and relaxed its atoms and its period at a fixed area. The glass rearranged on that replacement, with atoms moving by up to 2.1 Å, so a site may have other neighbours than in the InGaZnO₄ stack. It is one model of many possible local structures.", "method": "Plane-wave PAW DFT in our DFT code, with waves that fade out about a cutoff of 510 eV and end at 561, the one k-point (¼, ¼, ¼) and 0.01 eV of Gaussian smearing. A model of springs sketched routes for this step, with its possible partners and the sides from which they meet. A learned potential followed those, and proposed 2 routes. The meta-GGA r²SCAN took a single point at each one's top, and relaxed the ends of each, with all atoms free in a fixed lattice. It ran a climbing-image nudged elastic band of five inner images on 2 of them, and the one with about the lowest top is given, with a preference for the named bonds and for low ends. The screened hybrid HSE06 then relaxed that route's ends and band again. The values in the double range-separated hybrid HISS are single points on HSE06's structures. The values in r²SCAN+rVV10 and the GGA RPBE are single points on r²SCAN's structures. The periodic images of each stage's fitted dipole are removed by this study's own model of layered dielectrics. Every functional's start, top and end were solved with a search for lower electronic states. This is one step at one site of one model, and another mechanism can be lower. The energies have no vibrations, tunnelling or temperature.", "known_errors": "Against 10 measured activation energies of H₂'s reaction with dangling bonds and of the H's loss, with zero-point terms, HSE06 was 0.35 eV off on average (16% of their size). That missed our marks, but beat predicting no change between like cases. The others' mean misses were: HISS 0.36 eV (17%), r²SCAN 0.39 eV (18%). At the Si and Ge of a channel, its barriers counted from H₂ in the gas were on average 0.33 eV too low (21%), and its energies to free an H atom 0.48 eV too high (18%). Some of the measured barriers count from H₂ dissolved in the oxide, which could move that first error by 0.1 eV (6%) either way. Those are all in Si, SiGe, SiC or SiO₂, and no other material's, passivant's or step's energy was checked. In 162 cases drawn at random, a wider search from another seed found a top over 0.1 eV lower in r²SCAN for 11, by up to 1.05 eV (65% of its barrier). In 124 cases, VASP's r²SCAN barrier on the same structures differed by 0.01 eV on average (0.9%).", "notes": ["The two paths differ in whether Al182–H271 changes, so some of the functionals' spread may come from that."], "conventions": "The reaction energy is the end's less the start's. Each is this route's own local minimum, with the reactants or the products side by side, and their lowest form can lie well under it. Atoms keep their numbers in the clean stack, but for added ones and the site's own H, which follow those, and z runs across the layers. Each near atom is given in one periodic image, so a bond may cross the cell's edge. An IAO charge is an atom's charge in our DFT code's intrinsic atomic orbitals.", "bonds_in_HSE06": {"broken": ["O82–Al171", "O82–Al176", "H271–H272"], "formed": ["O82–Al149", "O105–H272", "O134–Al171", "Al149–H271", "Al169–H271", "Al182–H271"]}, "barrier_eV": {"HSE06": 2.06, "HISS": 2.29, "r²SCAN": 2.2, "r²SCAN+rVV10": 2.19, "RPBE": 1.87}, "reverse_barrier_eV": {"HSE06": 0.96, "HISS": 0.96, "r²SCAN": 0.97, "r²SCAN+rVV10": 0.97, "RPBE": 1.01}, "reaction_energy_eV": {"HSE06": 1.11, "HISS": 1.32, "r²SCAN": 1.22, "r²SCAN+rVV10": 1.22, "RPBE": 0.86}, "eV over the neutral site alone and H₂ in the gas": {"start": {"HSE06": 0.76, "HISS": 0.72, "r²SCAN": 0.65, "r²SCAN+rVV10": 0.53, "RPBE": 1.13}, "top": {"HSE06": 2.83, "HISS": 3.0, "r²SCAN": 2.85, "r²SCAN+rVV10": 2.72, "RPBE": 3.0}, "end": {"HSE06": 1.87, "HISS": 2.04, "r²SCAN": 1.88, "r²SCAN+rVV10": 1.75, "RPBE": 1.99}}, "agreement_of_the_functionals": {"spread_of_the_barrier": "0.42 eV, or 20% of HSE06's barrier", "all_give_the_reaction_energy_one_sign": true}, "paths": {"HSE06": {"distance_along_it_angstrom": [0.0, 1.61, 3.18, 4.91, 6.25, 7.35, 8.55], "uncorrected_energy_eV": [0.0, 0.23, 1.56, 2.09, 1.53, 1.2, 1.11], "lengths_angstrom": {"O82–Al149": [2.97, 2.82, 2.91, 2.85, 2.82, 2.54, 2.01], "O82–Al171": [2.04, 2.03, 2.07, 2.16, 2.12, 2.07, 2.35], "O82–Al176": [2.09, 2.05, 2.02, 2.04, 2.03, 2.16, 2.78], "O105–Al169": [1.71, 1.72, 1.75, 1.82, 1.84, 1.94, 1.88], "O105–H272": [2.69, 2.34, 1.3, 0.97, 0.97, 1.01, 1.02], "O134–Al171": [2.62, 2.08, 1.95, 1.89, 1.91, 2.0, 1.96], "Al149–H271": [2.92, 2.79, 2.51, 2.03, 1.91, 1.77, 1.75], "Al169–H271": [3.02, 2.7, 2.76, 2.6, 2.29, 1.74, 1.72], "Al182–H271": [3.59, 2.83, 1.9, 1.69, 1.74, 2.01, 1.94], "H271–H272": [0.74, 0.75, 0.94, 2.17, 2.96, 2.92, 3.12]}}, "r²SCAN": {"distance_along_it_angstrom": [0.0, 1.59, 2.89, 4.49, 6.42, 7.12, 8.78], "uncorrected_energy_eV": [0.0, 0.29, 1.15, 2.21, 1.42, 1.38, 1.23], "lengths_angstrom": {"O82–Al149": [2.96, 2.81, 2.89, 2.86, 2.71, 2.63, 2.01], "O82–Al171": [2.04, 2.02, 2.06, 2.17, 2.08, 2.06, 2.35], "O82–Al176": [2.1, 2.05, 2.03, 2.06, 2.09, 2.09, 2.78], "O105–Al169": [1.72, 1.73, 1.74, 1.82, 1.89, 1.91, 1.89], "O105–H272": [2.71, 2.34, 1.61, 0.97, 0.98, 0.98, 1.03], "O134–Al171": [2.63, 2.11, 1.99, 1.91, 1.99, 2.01, 1.96], "Al149–H271": [2.92, 2.72, 2.44, 1.97, 1.84, 1.81, 1.74], "Al169–H271": [3.01, 2.66, 2.72, 2.6, 1.9, 1.8, 1.72], "H271–H272": [0.74, 0.74, 0.77, 2.06, 2.92, 2.92, 3.13]}}}, "hydrogen's_vibrations_in_r²SCAN": {"moving_atoms_with_all_others_held": ["H271", "H272"], "harmonic_modes_per_cm": {"start": [225, 447, 531, 633, 776, 4341], "top": [611, 1009, 1083, 1185, 1520, 3481], "end": [1006, 1023, 1257, 1425, 1751, 2370], "H₂ in the gas": [4437]}, "note": "The top's unstable mode needs atoms that are held here, so it isn't among these, and the top's zero-point term keeps a mode too many.", "zero_point_energy_to_add_eV": {"barrier": {"H": 0.12, "D": 0.085}, "top_over_H₂_in_the_gas": {"H": 0.28, "D": 0.2}, "reverse_barrier": {"H": 0.003, "D": 0.002}, "reaction_energy": {"H": 0.116, "D": 0.082}}}, "rates": {"about": "Estimates as (kT/h) exp(−barrier/kT), with any zero-point term above, and with no entropy or tunnelling. They are for atoms that already lie as at that end, so the supply of a reactant isn't in them. A barrier under 0.15 eV has none, nor has a path with no top between its ends, or an end that is held or that lies over a dip. The isotope ratio is from the harmonic partition functions of the modes above. An error of 0.1 eV is a factor of 18 at 125 °C, and of 6 at 400 °C.", "forward at 125 °C": {"log10_per_second": {"HSE06": -14.7, "HISS": -17.6, "r²SCAN": -16.4, "r²SCAN+rVV10": -16.3, "RPBE": -12.3}, "spread_in_decades": 5.3, "rate_over_that_with_D_for_every_moving_H": 0.6}, "forward at 400 °C": {"log10_per_second": {"HSE06": -3.2, "HISS": -4.9, "r²SCAN": -4.2, "r²SCAN+rVV10": -4.1, "RPBE": -1.8}, "spread_in_decades": 3.1, "rate_over_that_with_D_for_every_moving_H": 0.9}, "reverse at 125 °C": {"log10_per_second": {"HSE06": 0.7, "HISS": 0.7, "r²SCAN": 0.6, "r²SCAN+rVV10": 0.6, "RPBE": 0.1}, "spread_in_decades": 0.6, "rate_over_that_with_D_for_every_moving_H": 0.9}, "reverse at 400 °C": {"log10_per_second": {"HSE06": 5.9, "HISS": 5.9, "r²SCAN": 5.9, "r²SCAN+rVV10": 5.9, "RPBE": 5.6}, "spread_in_decades": 0.3, "rate_over_that_with_D_for_every_moving_H": 0.9}}, "electrons_in_HSE06": {"gap of amorphous In₃GaZn₂O₈, eV": 2.26, "start": {"iao_charges": {"H271": 0.01, "H272": 0.02, "O105": -0.91, "Al169": 1.33}}, "top": {"iao_charges": {"H271": -0.28, "H272": 0.38, "O105": -0.76, "Al169": 1.35}, "localised orbitals over the valence edge of amorphous In₃GaZn₂O₈": [{"eV": 0.82, "spin": "both", "filling": 1.0, "largest_shares": {"H271": 0.43, "O134": 0.13, "O84": 0.1}}]}, "end": {"iao_charges": {"H271": -0.25, "H272": 0.36, "O105": -0.8, "Al169": 1.25}}}, "ends_in_HSE06": {"start": [{"atom": "H271", "bonds_angstrom": {"H272": 0.744}}, {"atom": "H272", "bonds_angstrom": {"H271": 0.744}}, {"atom": "O105", "bonds_angstrom": {"Al169": 1.712, "Al149": 1.732, "In40": 2.263}, "bond_angles_degrees": [94.7, 126.5, 133.0]}, {"atom": "Al169", "bonds_angstrom": {"O105": 1.712, "O254": 1.74, "O119": 1.779, "O113": 1.803}, "bond_angles_degrees": [101.4, 102.7, 103.9, 103.9, 116.0, 129.9]}], "end": [{"atom": "H271", "bonds_angstrom": {"Al169": 1.719, "Al149": 1.746, "Al182": 1.94}, "bond_angles_degrees": [103.3, 106.0, 106.7]}, {"atom": "H272", "bonds_angstrom": {"O105": 1.021}}, {"atom": "O105", "bonds_angstrom": {"H272": 1.021, "Al169": 1.883, "Al149": 2.124, "In40": 2.255}, "bond_angles_degrees": [87.6, 93.0, 95.6, 97.6, 132.8, 162.1]}, {"atom": "Al169", "bonds_angstrom": {"H271": 1.719, "O254": 1.773, "O119": 1.792, "O113": 1.825, "O105": 1.883}}]}, "near_atoms_in_HSE06_angstrom": {"start": {"H272": [-1.72, -0.34, -1.46], "O105": [0.21, -0.51, 0.41], "Al169": [0.04, 0.91, 1.35], "O119": [-0.11, 2.21, 0.15], "H271": [-1.68, 0.27, -1.05], "Al149": [-0.71, -1.97, 0.57], "O130": [-0.79, -2.27, -1.15], "In40": [0.75, -0.87, -1.76], "O268": [2.69, 1.35, 0.42], "O90": [-0.13, 0.73, -3.03], "O246": [2.22, -2.07, -0.75], "O254": [1.21, 0.7, 2.63], "O113": [-1.51, 1.08, 2.26], "Ga7": [-1.8, 2.83, -0.27], "O204": [0.25, -3.3, 1.18], "Al182": [-2.73, -0.22, 2.35], "O84": [-3.08, 1.49, -0.07], "In12": [1.74, 3.27, 0.08], "O134": [-2.24, -1.66, 1.41], "Zn47": [3.15, -1.71, 0.8], "Al153": [1.68, -0.98, 3.12], "O82": [-0.05, -1.85, 3.47], "Zn59": [-3.9, 0.27, -1.43], "Ga2": [-1.53, 1.87, -3.26], "Al180": [2.92, 1.46, 2.27], "O226": [3.35, -0.4, 2.33], "In3": [3.76, 1.32, -1.3], "O112": [-3.77, -1.63, -0.99], "In31": [-2.48, -3.21, -1.69], "Al146": [-1.94, 2.79, 2.72], "O241": [-3.2, 1.05, -3.2], "Al171": [-1.92, -2.59, 3.84], "Al176": [0.4, -1.78, 5.51]}, "top, those over 0.1 Å from the start": {"H272": [0.0, 0.0, 0.0], "O105": [0.28, -0.47, 0.8], "Al169": [-0.06, 1.04, 1.77], "O119": [-0.16, 2.1, 0.32], "H271": [-2.03, -0.27, 0.69], "Al149": [-0.85, -1.91, 0.75], "O130": [-0.88, -1.9, -1.03], "In40": [0.77, -1.01, -2.01], "O90": [-0.11, 0.74, -2.93], "O254": [1.26, 0.77, 2.83], "O113": [-1.61, 1.17, 2.57], "Al182": [-2.68, -0.36, 2.25], "O84": [-3.14, 1.65, -0.13], "O134": [-2.2, -2.15, 1.89], "Zn47": [3.03, -1.82, 0.83], "O82": [0.04, -1.79, 3.45], "Zn59": [-3.76, 0.23, -1.32], "In31": [-2.41, -3.13, -1.68], "Al146": [-2.04, 2.91, 2.81], "O241": [-3.14, 1.01, -3.11], "Al171": [-1.96, -2.58, 3.71]}, "end, those over 0.1 Å from the start": {"H272": [1.67, 0.12, 0.44], "O105": [0.81, -0.42, 0.46], "Al169": [-0.16, 0.82, 1.49], "O119": [-0.18, 2.09, 0.23], "H271": [-1.37, -0.28, 0.96], "Al149": [-0.65, -1.87, 0.99], "O130": [-0.88, -1.95, -0.8], "In40": [0.75, -0.98, -1.72], "O90": [-0.14, 0.69, -2.9], "O246": [2.31, -2.19, -0.77], "O113": [-1.59, 1.19, 2.57], "In12": [1.66, 3.16, 0.07], "O134": [-2.39, -2.05, 1.82], "Zn47": [3.14, -1.91, 0.85], "O82": [-0.05, -1.71, 2.9], "Zn59": [-3.83, 0.22, -1.34], "O112": [-3.73, -1.61, -0.81], "In31": [-2.41, -3.09, -1.55], "Al146": [-2.02, 2.9, 2.82], "O241": [-3.16, 0.99, -3.11], "Al171": [-2.08, -2.61, 3.67], "Al176": [0.4, -1.76, 5.64]}}, "other_routes_in_r²SCAN": ["Its top lies 1.20 eV under the given one's, and in it O246–H272 also forms and O105–H272 doesn't change as named."], "run_times": ["r²SCAN relaxation in our DFT code (270 atoms): 64 s on 16 vCPUs (AMD EPYC).", "r²SCAN single point with a search for lower states in our DFT code, 4 runs (270 to 272 atoms): 129 to 302 s each on 16 vCPUs (AMD EPYC, Intel Xeon).", "sketches of the reaction's routes from a model of springs: 3 s on 2 vCPUs (AMD EPYC).", "searches for saddles and their ends with a learned potential, and not DFT (272 atoms): 90 s on one shared H100.", "r²SCAN single point in our DFT code, 2 runs (272 atoms): 45 to 102 s each on 16 vCPUs (AMD EPYC, Intel Xeon).", "r²SCAN relaxation of a reaction's end in our DFT code, 4 runs (272 atoms): 158 to 407 s each on 16 vCPUs (AMD EPYC, Intel Xeon).", "r²SCAN elastic band in our DFT code, 2 runs (272 atoms): 1,360 to 2,691 s each on 16 vCPUs (AMD EPYC, Intel Xeon).", "HSE06 relaxation in our DFT code (270 atoms): 32 s on one H200.", "HSE06 single point with a search for lower states in our DFT code (270 atoms): 598 s on 32 vCPUs (AMD EPYC).", "HSE06 relaxation of a reaction's end in our DFT code, 2 runs (272 atoms): 14 s each on one H200.", "HSE06 elastic band in our DFT code (272 atoms): 150 s on one H200.", "HSE06 single point with a search for lower states in our DFT code, 3 runs (272 atoms): 36 to 37 s each on one H200.", "HISS single point with a search for lower states in our DFT code, 3 runs (272 atoms): 50 to 56 s each on one H200.", "HISS single point with a search for lower states in our DFT code (270 atoms): 909 s on 32 vCPUs (Intel Xeon).", "RPBE single point with a search for lower states in our DFT code, 4 runs (270 to 272 atoms): 123 to 141 s each on 16 vCPUs (AMD EPYC, Intel Xeon).", "r²SCAN+rVV10 single point with a search for lower states in our DFT code, 4 runs (270 to 272 atoms): 122 to 184 s each on 16 vCPUs (AMD EPYC, Intel Xeon).", "r²SCAN displacements of hydrogen in our DFT code, 3 runs (272 atoms): 258 to 349 s each on 16 vCPUs (AMD EPYC)."]}